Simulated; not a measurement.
{"formula": "Sr2MgWO6", "space_group": "Fm-3m", "property": "surface energy and band edges", "of": {"face": "(1 0 0)", "termination": "half a plane of Sr2O2, with MgWO4 at 1.95 Å beneath it as cut"}, "method": {"name": "r²SCAN on a slab, with HSE06 for the band edges that are marked so", "program": "dft", "known_error": "In our tests on ten faces, ionisation energies were on average 0.4 eV off in HSE06 and 0.8 in r²SCAN, and up to 1.1 and 1.7 too low (MgO), and seven faces' affinities 0.3 and 0.4 eV off on average, and up to 0.9 and 1.2; the surface energy is untested."}, "notes": ["The band edges are the crystal's own, and leave out the face's states in the gap.", "The cut leaves half of one plane on each side, and a face that ends in a whole plane can have very different values.", "The cut breaks 38.3 Sr–O (2.80 Å) and 6.4 Mg–O (2.04 Å) bonds per nm², for the two new faces together.", "The slab is bare and stoichiometric. A learned potential (PET-OMat) chose its cut and starting positions, from which r²SCAN relaxed it, with its middle held. A reconstruction may have been missed.", "The values leave out spin–orbit coupling.", "The remaining notes are on the crystal's structure and ground state.", "A real form can lie above another if it is made at high pressure or temperature. DFT can also misrank two forms, as r²SCAN puts rutile above anatase, and hcp Co above bcc.", "In a wide-gap oxide of Ti, V, Nb, Ta, Mo or W, the gap in r²SCAN is typically 0 to 15% below the measured edge of absorption, by our tests."], "caution": "Some of these results are doubtful; see the notes after them.", "structure": {"cell": {"a": 7.911}, "sites": [["Sr", "8c", 0.25, 0.25, 0.25], ["Mg", "4a", 0, 0, 0], ["W", "4b", 0.5, 0.5, 0.5], ["O", "24e", 0.2581, 0, 0]], "relaxed_in": "r²SCAN", "starting_structure": "a calculated one from the Materials Project", "slab": {"atoms": 50, "thickness_A": 19.8, "surface_cell": {"a": 5.59, "b": 5.59, "gamma": 90.0}}}, "values": {"surface_energy_J_per_m2": 1.42, "ionisation_energy_eV": 4.13, "electron_affinity_eV": 0.82, "ionisation_energy_hse06_eV": 4.81, "electron_affinity_hse06_eV": 0.48, "gap_at_face_eV": 3.17, "empty_surface_states_below_conduction_bottom_eV": 0.15, "tensile_surface_stress_averaged_over_directions_N_per_m": 1.6, "outer_atoms_move_out_from_slab_middle_A": {"O": 0.07, "Sr": -0.34}}, "ground_state": {"method": "r²SCAN", "program": "dft", "energy_above_hull_meV_per_atom": 6, "magnetic_order": "none"}, "notes_on_the_results": {"notes": ["Relaxed in a learned potential, the crystal itself gains a little by distorting, which may have lowered this surface energy by up to 0.08 J/m².", "The lowest of the face's empty states lies only 0.97 eV under the vacuum level, and so may reach well outside the face.", "Another cut of this face gives 1.32 J/m², as the mean of its two sides.", "The remaining notes are on the crystal's structure and ground state.", "The crystal lies 6 meV per atom above another structure of this formula, one from the Materials Project in space group I4/m."]}, "run_times": {"this_property": ["The learned potential PET-OMat, first guess at the structure, which DFT may not use (10 atoms): 11 s on 4 vCPUs (AMD EPYC).", "The learned potential PET-OMat, screening and relaxations of candidate slabs, 3 runs (at most 128 atoms): from 59 s (1 face) to 9.1 min (8 faces) on 16 vCPUs (AMD EPYC), summing to 13 min.", "r²SCAN relaxation in a fixed cell, 8 runs (cell with vacuum): from 12 s (30 atoms, 9 k-points, 6 steps) to 56 s (100 atoms, 6 k-points, 9 steps) on 16 vCPUs (AMD EPYC), summing to 3.2 min.", "r²SCAN single point, 11 runs: from 7 s (10 atoms, 112 k-points) to 55 s (50 atoms, 16 k-points, cell with vacuum) on 4 vCPUs (AMD EPYC), summing to 5.1 min.", "r²SCAN single point, 5 runs (cell with vacuum): from 13 s (60 atoms, 6 k-points) to 43 s (100 atoms, 12 k-points) on 16 vCPUs (AMD EPYC), summing to 2.2 min.", "r²SCAN single point with band energies, 4 runs (cell with vacuum): from 37 s (50 atoms, 16 k-points, bands at 17 k-points) to 1.8 min (100 atoms, 12 k-points, bands at 18 k-points) on 16 vCPUs (AMD EPYC), summing to 3.9 min.", "r²SCAN single point with band energies (10 atoms, 4×4×4 k-mesh, bands at 1 k-point): 5 s on 4 vCPUs (AMD EPYC).", "HSE06 single point (10 atoms, 4×4×4 k-mesh): 7 s on 16 vCPUs (AMD EPYC).", "HSE06 single point, 4 runs (cell with vacuum): from 24 s (30 atoms, 9 k-points) to 85 s (60 atoms, 6 k-points) on 16 vCPUs (AMD EPYC), summing to 3.0 min.", "Together these used 7.1 vCPU-hours.", "These runs were for 4 cuts of its faces together."]}}